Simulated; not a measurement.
{"series": "Wet etching by H₃PO₄, with no further water molecules: MO₂(OH)–OMO₂OH", "what_changes": "the element M", "about": "These values are gathered from the members' own records, and the series may have further members that aren't given here. A pair of members is compared in the methods that have both. The methods disagree on it if two put it in opposite orders, each by more than any stated margin, and it's otherwise too close to tell if one is within that margin. Signs are counted likewise. A percentage is null where the mean size is within the margin. Agreement between methods doesn't show that they're right.", "quantities": [{"quantity": "the free-energy barrier at 25 °C, in kJ/mol, as the largest rise from the separate reactants, their complex or an intermediate", "methods_and_checks": ["Each cluster is a free molecule, whose name gives the bond that breaks after a dash, or as atoms 1 and 2 of its SMILES, and one step's rate isn't a film's etch rate. The functionals' values are def2-TZVPD single points by PySCF 2.15.1, in SMD water unless another continuum is named, on B3LYP-D4's structures, which a learned potential proposed, and with B3LYP-D4's vibrations. Any CCSD(T) is Psi4 1.11's DLPNO, with MP2's correction to the basis limit and ωB97M-V's solvation. The separate reactants are the cluster alone, and the etchant with its waters, each at 1 mol/L but for water, which is pure. Every method's barrier is along the path whose top is the lowest found by ωB97M-V, though it may start from a minimum beside that path, and every method's highest free energy is on that same path, which needn't be the lowest by the other methods. These calculations missed their check against measurements. ωB97M-V's barriers are 13 kJ/mol (17%) off on average for molecules in water, and order 49 of 53 clearly different pairs rightly, but its differences are about as far off as the measured ones are large. Against films' etch rates it's 27 kJ/mol (30%) off for Si, Ge and their compounds, and 44 (54%) too low for metals' oxides. It orders only 24 of 35 clear pairs of films rightly, and wrongly makes nitride faster than silica in dilute HF, and Ge slower than Si in H₂O₂.", "A metal starts with at most four neighbours here, fewer than it has in many solids, and so may react far more easily than its film. Its levels include its uptake of water, which is taken to be fast, so they aren't like for like with a nonmetal's. It can take up only the case's own few waters, which it shares with any second metal, so it may still have too few."], "members": [{"member": "MoO₂(OH)–OMoO₂OH", "note": "Binding first.", "ωB97M-V": 35.9, "PBE0-D3(BJ)": 33.2, "r²SCAN-D4": 35.0, "LC-ωPBE-D3(BJ)": 36.5, "ωB97M-V in C-PCM": 44.2}, {"member": "WO₂(OH)–OWO₂OH", "note": "Binding first. Its record lists a doubt.", "ωB97M-V": 31.7, "PBE0-D3(BJ)": 24.9, "r²SCAN-D4": 30.1, "LC-ωPBE-D3(BJ)": 31.2, "ωB97M-V in C-PCM": 63.0}], "agreement": {"margin": 4.0, "all methods": {"on_each_member's_sign": {"agree": 2, "disagree": 0}, "on_each_pair's_order": {"agree": 0, "disagree": 1}}, "PBE0-D3(BJ) against ωB97M-V": {"on_each_member's_sign": {"agree": 2, "disagree": 0}, "on_each_pair's_order": {"agree": 1, "disagree": 0}, "mean_difference": -4.75, "mean_absolute_difference_as_percent_of_the_mean_size": 14.1, "mean_absolute_difference_in_changes_between_members_as_percent_of_their_mean_size": 97.6}, "r²SCAN-D4 against ωB97M-V": {"on_each_member's_sign": {"agree": 2, "disagree": 0}, "on_each_pair's_order": {"agree": 1, "disagree": 0}, "mean_difference": -1.25, "mean_absolute_difference_as_percent_of_the_mean_size": 3.7, "mean_absolute_difference_in_changes_between_members_as_percent_of_their_mean_size": 16.7}, "LC-ωPBE-D3(BJ) against ωB97M-V": {"on_each_member's_sign": {"agree": 2, "disagree": 0}, "on_each_pair's_order": {"agree": 1, "disagree": 0}, "mean_difference": 0.05, "mean_absolute_difference_as_percent_of_the_mean_size": 1.6, "mean_absolute_difference_in_changes_between_members_as_percent_of_their_mean_size": 26.2}, "ωB97M-V in C-PCM against ωB97M-V": {"on_each_member's_sign": {"agree": 2, "disagree": 0}, "on_each_pair's_order": {"agree": 0, "disagree": 1}, "mean_difference": 19.8, "mean_absolute_difference_as_percent_of_the_mean_size": 58.6, "mean_absolute_difference_in_changes_between_members_as_percent_of_their_mean_size": 547.6}}}, {"quantity": "the path's highest free energy above the separate reactants at 25 °C, in kJ/mol", "methods_and_checks": ["Each cluster is a free molecule, whose name gives the bond that breaks after a dash, or as atoms 1 and 2 of its SMILES, and one step's rate isn't a film's etch rate. The functionals' values are def2-TZVPD single points by PySCF 2.15.1, in SMD water unless another continuum is named, on B3LYP-D4's structures, which a learned potential proposed, and with B3LYP-D4's vibrations. Any CCSD(T) is Psi4 1.11's DLPNO, with MP2's correction to the basis limit and ωB97M-V's solvation. The separate reactants are the cluster alone, and the etchant with its waters, each at 1 mol/L but for water, which is pure. Every method's barrier is along the path whose top is the lowest found by ωB97M-V, though it may start from a minimum beside that path, and every method's highest free energy is on that same path, which needn't be the lowest by the other methods. These calculations missed their check against measurements. ωB97M-V's barriers are 13 kJ/mol (17%) off on average for molecules in water, and order 49 of 53 clearly different pairs rightly, but its differences are about as far off as the measured ones are large. Against films' etch rates it's 27 kJ/mol (30%) off for Si, Ge and their compounds, and 44 (54%) too low for metals' oxides. It orders only 24 of 35 clear pairs of films rightly, and wrongly makes nitride faster than silica in dilute HF, and Ge slower than Si in H₂O₂.", "A metal starts with at most four neighbours here, fewer than it has in many solids, and so may react far more easily than its film. Its levels include its uptake of water, which is taken to be fast, so they aren't like for like with a nonmetal's. It can take up only the case's own few waters, which it shares with any second metal, so it may still have too few."], "members": [{"member": "MoO₂(OH)–OMoO₂OH", "ωB97M-V": 28.8, "PBE0-D3(BJ)": 24.3, "r²SCAN-D4": 25.3, "LC-ωPBE-D3(BJ)": 23.7, "ωB97M-V in C-PCM": 29.1}, {"member": "WO₂(OH)–OWO₂OH", "ωB97M-V": 14.2, "PBE0-D3(BJ)": 3.4, "r²SCAN-D4": 6.8, "LC-ωPBE-D3(BJ)": 7.4, "ωB97M-V in C-PCM": 27.3}], "agreement": {"margin": 4.0, "all methods": {"on_each_member's_sign": {"agree": 1, "disagree": 0, "too_close_to_tell": 1}, "on_each_pair's_order": {"agree": 0, "disagree": 0, "too_close_to_tell": 1}}, "PBE0-D3(BJ) against ωB97M-V": {"on_each_member's_sign": {"agree": 1, "disagree": 0, "too_close_to_tell": 1}, "on_each_pair's_order": {"agree": 1, "disagree": 0}, "mean_difference": -7.65, "mean_absolute_difference_as_percent_of_the_mean_size": 35.6, "mean_absolute_difference_in_changes_between_members_as_percent_of_their_mean_size": 43.2}, "r²SCAN-D4 against ωB97M-V": {"on_each_member's_sign": {"agree": 2, "disagree": 0}, "on_each_pair's_order": {"agree": 1, "disagree": 0}, "mean_difference": -5.45, "mean_absolute_difference_as_percent_of_the_mean_size": 25.3, "mean_absolute_difference_in_changes_between_members_as_percent_of_their_mean_size": 26.7}, "LC-ωPBE-D3(BJ) against ωB97M-V": {"on_each_member's_sign": {"agree": 2, "disagree": 0}, "on_each_pair's_order": {"agree": 1, "disagree": 0}, "mean_difference": -5.95, "mean_absolute_difference_as_percent_of_the_mean_size": 27.7, "mean_absolute_difference_in_changes_between_members_as_percent_of_their_mean_size": 11.6}, "ωB97M-V in C-PCM against ωB97M-V": {"on_each_member's_sign": {"agree": 2, "disagree": 0}, "on_each_pair's_order": {"agree": 0, "disagree": 0, "too_close_to_tell": 1}, "mean_difference": 6.7, "mean_absolute_difference_as_percent_of_the_mean_size": 31.2, "mean_absolute_difference_in_changes_between_members_as_percent_of_their_mean_size": 87.7}}}, {"quantity": "the free energy of the whole reaction with the neutral reagent, between separate molecules with no explicit water at 25 °C, in kJ/mol", "methods_and_checks": ["Each cluster is a free molecule, whose name gives the bond that breaks after a dash, or as atoms 1 and 2 of its SMILES, and one step's rate isn't a film's etch rate. The functionals' values are def2-TZVPD single points by PySCF 2.15.1, in SMD water unless another continuum is named, on B3LYP-D4's structures, which a learned potential proposed, and with B3LYP-D4's vibrations. Any CCSD(T) is Psi4 1.11's DLPNO, with MP2's correction to the basis limit and ωB97M-V's solvation. The separate reactants are the cluster alone, and the etchant with its waters, each at 1 mol/L but for water, which is pure.", "Against eight measured equilibria, ωB97M-V's net reactions are 28 kJ/mol (109%) too favourable for the four in which HF replaces a borate's OH, and 6 (47%) off on average for the rest."], "members": [{"member": "MoO₂(OH)–OMoO₂OH", "ωB97M-V": 11.1, "PBE0-D3(BJ)": 13.2, "r²SCAN-D4": 13.8, "LC-ωPBE-D3(BJ)": 11.1, "CCSD(T)": 18.6, "ωB97M-V in C-PCM": 16.7}, {"member": "WO₂(OH)–OWO₂OH", "ωB97M-V": 14.0, "PBE0-D3(BJ)": 14.7, "r²SCAN-D4": 15.7, "LC-ωPBE-D3(BJ)": 13.2, "CCSD(T)": 20.1, "ωB97M-V in C-PCM": 14.7}], "agreement": {"margin": 4.0, "all methods": {"on_each_member's_sign": {"agree": 2, "disagree": 0}, "on_each_pair's_order": {"agree": 0, "disagree": 0, "too_close_to_tell": 1}}, "PBE0-D3(BJ) against ωB97M-V": {"on_each_member's_sign": {"agree": 2, "disagree": 0}, "on_each_pair's_order": {"agree": 0, "disagree": 0, "too_close_to_tell": 1}, "mean_difference": 1.4, "mean_absolute_difference_as_percent_of_the_mean_size": 11.2, "mean_absolute_difference_in_changes_between_members_as_percent_of_their_mean_size": null}, "r²SCAN-D4 against ωB97M-V": {"on_each_member's_sign": {"agree": 2, "disagree": 0}, "on_each_pair's_order": {"agree": 0, "disagree": 0, "too_close_to_tell": 1}, "mean_difference": 2.2, "mean_absolute_difference_as_percent_of_the_mean_size": 17.5, "mean_absolute_difference_in_changes_between_members_as_percent_of_their_mean_size": null}, "LC-ωPBE-D3(BJ) against ωB97M-V": {"on_each_member's_sign": {"agree": 2, "disagree": 0}, "on_each_pair's_order": {"agree": 0, "disagree": 0, "too_close_to_tell": 1}, "mean_difference": -0.4, "mean_absolute_difference_as_percent_of_the_mean_size": 3.2, "mean_absolute_difference_in_changes_between_members_as_percent_of_their_mean_size": null}, "CCSD(T) against ωB97M-V": {"on_each_member's_sign": {"agree": 2, "disagree": 0}, "on_each_pair's_order": {"agree": 0, "disagree": 0, "too_close_to_tell": 1}, "mean_difference": 6.8, "mean_absolute_difference_as_percent_of_the_mean_size": 54.2, "mean_absolute_difference_in_changes_between_members_as_percent_of_their_mean_size": null}, "ωB97M-V in C-PCM against ωB97M-V": {"on_each_member's_sign": {"agree": 2, "disagree": 0}, "on_each_pair's_order": {"agree": 0, "disagree": 0, "too_close_to_tell": 1}, "mean_difference": 3.15, "mean_absolute_difference_as_percent_of_the_mean_size": 25.1, "mean_absolute_difference_in_changes_between_members_as_percent_of_their_mean_size": null}}}]}